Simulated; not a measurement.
{"formula": "HfTi2Ni4Sb4", "space_group": "I-42m", "property": "band gap under pressure", "method": {"name": "r²SCAN, from cells of slightly less and more volume with the shape and atoms relaxed, at 0 K", "program": "dft", "known_error": "In our tests of r²SCAN on nine mostly stiff crystals without moments, the gap's dE/d ln V was on average 1.0 eV from the measured one and its dE/dP 7 meV per GPa, though a soft crystal's error per GPa can be many times that."}, "notes": ["The slopes leave out spin–orbit coupling, which can change them."], "caution": "Some of these results are doubtful; see the notes after them.", "values": {"gap_slope_with_pressure_meV_per_GPa": 5.0, "gap_slope_with_log_volume_eV": -0.62, "least_direct_gap_slope_with_log_volume_eV": -0.58, "hydrostatic_bulk_modulus_GPa": 124}, "structure": {"cell": {"a": 5.94, "c": 11.722}, "sites": [["Hf", "2a", 0, 0, 0], ["Ti", "4d", 0, 0.5, 0.25], ["Ni", "8i", 0.2403, 0.2403, 0.1323], ["Sb", "4c", 0, 0.5, 0], ["Sb", "4e", 0, 0, 0.263]], "relaxed_in": "r²SCAN", "starting_structure": "a calculated one from the Open Quantum Materials Database"}, "ground_state": {"method": "r²SCAN", "program": "dft", "energy_above_hull_meV_per_atom": 6, "band_gap_eV": 0.8, "band_gap_with_spin_orbit_eV": 0.77, "magnetic_order": "none"}, "notes_on_the_results": {"notes": ["With 2% less and more volume (steps of 0.02 in ln V), and the shape and atoms relaxed, the pressure changes by +2.59 and −2.36 GPa, which is a bulk modulus of 124 GPa. Each 1% of volume changes a by 0.32% and c by 0.36%.", "The r²SCAN gap changes by +12 meV when squeezed and by −12 meV when stretched, so dE/d ln V is −0.62 eV and dE/dP is 5.0 meV per GPa.", "The least direct gap changes by +12 meV when squeezed and by −12 meV when stretched, so its dE/d ln V is −0.58 eV and its dE/dP is 4.7 meV per GPa.", "A slope of under 1 eV in the volume is within the method's error, so even its sign is unsure.", "The remaining notes are on the crystal's structure and ground state.", "Without spin–orbit coupling, a narrow gap in r²SCAN of a compound of Sb, Te, Hg or Tl can be too wide as well as too narrow."]}, "run_times": {"this_property": ["r²SCAN relaxation in a fixed cell, 5 runs (11 atoms, 200 k-points): from 14 s (1 step) to 22 s (4 steps) on 16 vCPUs (AMD EPYC), summing to 85 s.", "r²SCAN single point with band energies, 3 runs (11 atoms, 147 k-points, bands at 38 k-points): 29 to 31 s each on 4 vCPUs (AMD EPYC), summing to 91 s.", "Together these used 29 vCPU-minutes."]}}